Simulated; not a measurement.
{"material": "amorphous SiO₂/largely crystalline HfO₂ with an oxide layer of 50% Ba and 50% Tl, at 10.9×10¹⁴ cations/cm²", "family": "thinner and thicker dipole layers between amorphous silica and largely crystalline hafnia", "design": {"dopant": "Tl", "codopant": "Ba", "share": 50, "cations": 12}, "added_cations_1e14_per_cm2": {"Ba": 5.44, "Tl": 5.44}, "method": "Learned potentials made this structure. NEP89 quenched the two films, and PET-MAD relaxed them, and then, with every mass set to 25 u, melted the middle of the stack at 5000 K, held it at 3200 K for 4.5 ps, cooled it to 1400 K in 9 ps and then to 100 K, and relaxed it. r²SCAN at 500 eV (PAW, Γ point, dipole correction) then relaxed it for up to 12 steps, towards 0.12 eV/Å. Atoms tagged 0 stayed where the potentials put them, and those tagged 2 moved as one body. The undoped stacks' and crystalline oxides' values were calculated beforehand in the DFT code, with the same PAW files. A threshold shift is the vacuum step of a blank, which is the same stack with a layer of HfO₂, less this stack's. The blank's layer has as many cations as this one. What HSE06 adds to the blank is taken from a blank with eight. No cell was tested for whether bonds still join the silica to the hafnia.", "check_against_measurements": "At this dose the method failed its check. With La, Al and Y, mean shifts from the blank were 0.37 V off, where predicting no shift gives 0.29, though the three came out in the measured order. From the stack with no layer, which wasn't the check's zero, they were 0.20 V off. The measured values were interpolated or scaled from other doses, and the other elements and quantities are unchecked at this one. No measured shift was compared for Ba. No measured shift was compared for Tl.", "limits": "There is no silicon channel, gate metal or fixed charge, and the layer was put at the interface by hand. The potentials have no explicit long-range electrostatics. PET-MAD's energies favour large dipoles more than r²SCAN's do, so it probably exaggerates differences between layers. The slab's free faces can set its gap. The melt's height is fixed by an assumed volume for each oxide, which the added thickness mostly repeats.", "note": "This is one small glass. Its step scatters from glass to glass by 0.6 to 1.2 V, depending on the layer, so only the mean of many is a prediction. A state's shares are as the DFT code divides it among the atoms, and another division would give other shares.", "zero_of_the_shifts": "The blank only adds HfO₂ to HfO₂, which should shift nothing, yet its vacuum step lies 0.41 ± 0.05 V from that of the stack with no layer, for an unknown cause. So the zero of these shifts is unsure by about that much, and those from the blank were mostly more negative than the measured ones.", "threshold_shift_of_all_cells_V": {"mean": -1.543, "standard_error": 0.081, "cells": 124, "mean_from_the_stack_with_no_layer": -1.138}, "r2SCAN": {"vacuum_step_hafnia_less_silica_eV": 0.097, "slab_gap_eV": 2.942, "highest_filled_state_shares": {"Si": 0.01, "O": 0.59, "Hf": 0.02, "Tl": 0.37, "Ba": 0.02}, "lowest_empty_state_shares": {"Si": 0.01, "O": 0.31, "Hf": 0.02, "Tl": 0.57, "Ba": 0.08}, "threshold_shift_V": -1.701, "largest_force_left_eV_per_angstrom": 0.502, "dopants": {"Ba": {"effective_coordination_number": 4.71, "oxygen_bond_angstrom": 2.625, "share_of_its_oxygens_on_Si": 0.58, "share_of_its_oxygens_on_Hf": 0.46}, "Tl": {"effective_coordination_number": 3.35, "oxygen_bond_angstrom": 2.6, "share_of_its_oxygens_on_Si": 0.4, "share_of_its_oxygens_on_Hf": 0.6}}, "Si_O_Si_bridges": 43, "oxygens_on_one_Si": 10, "O_O_bonds": 0}, "structure_from_the_learned_potentials": {"cell_angstrom": [10.5, 10.5, 31.0], "elements": "Si Si Si O Si O Si O O O O Si Si Si Si O O Si O Si Si O O Si O Si O O Si O O Si O Si O Si Si O Si Si Si O O O O O O O O Si O O O O Si O O O O O O O O O O O O O O O O O O Hf Hf O O O O O O O O O Hf O O O O O O O O Hf O O O Hf O Hf O O Hf O Hf Hf Hf O O O Hf O O Hf Hf O O Hf O O Hf Hf O O O Hf Hf O O Hf Hf O Hf O O O O Hf Hf O O Hf O O Tl Ba Tl Tl Tl O O Tl O O Ba Tl O O Ba O O Ba Ba O Ba", "tags": "101111000111011101011101101001101000010001110000010101001001000001010111211112112111222122212111221211221122222222112222112121111211212112121221111111111111111111111", "positions_angstrom": [[7.493, 7.332, 16.857], [4.583, 10.281, 6.296], [4.527, 6.389, 10.66], [0.702, 0.501, 10.881], [10.112, 8.518, 12.207], [8.286, 3.719, 10.26], [7.96, 3.932, 8.682], [3.571, 0.845, 5.539], [2.392, 4.998, 7.801], [2.078, 2.091, 12.309], [5.721, 7.106, 9.754], [8.322, 6.143, 11.943], [2.43, 1.911, 6.056], [2.204, 0.718, 11.458], [4.491, 3.368, 10.488], [3.169, 0.718, 10.135], [4.439, 0.126, 7.899], [1.782, 3.656, 11.77], [9.932, 1.533, 7.555], [9.39, 3.565, 11.428], [9.682, 0.709, 11.33], [4.32, 6.871, 12.137], [4.771, 2.489, 9.077], [2.021, 9.443, 13.865], [5.113, 4.849, 10.493], [3.667, 1.329, 8.701], [3.125, 6.534, 9.859], [2.744, 3.464, 5.627], [8.448, 7.494, 6.853], [9.126, 7.348, 12.745], [2.748, 10.089, 12.469], [3.612, 7.319, 6.584], [6.376, 10.454, 13.476], [7.721, 10.218, 6.115], [0.664, 5.128, 5.935], [2.115, 6.365, 8.632], [6.062, 6.389, 8.322], [9.249, 2.071, 12.117], [2.249, 4.91, 6.176], [8.604, 1.15, 8.408], [9.87, 1.815, 5.951], [0.39, 3.63, 10.884], [10.372, 8.334, 10.616], [8.696, 6.394, 10.354], [9.361, 3.34, 5.614], [0.924, 1.578, 5.486], [7.606, 2.42, 8.224], [9.434, 7.773, 8.131], [8.337, 8.736, 5.813], [9.888, 7.187, 9.563], [4.711, 6.505, 7.462], [5.105, 2.529, 11.698], [7.852, 10.403, 7.728], [9.304, 9.962, 12.308], [9.651, 4.77, 6.357], [9.295, 4.494, 7.93], [0.641, 6.252, 9.257], [6.132, 10.405, 5.77], [3.072, 6.178, 5.527], [9.095, 4.764, 12.483], [4.128, 8.732, 5.997], [7.008, 7.414, 7.547], [8.808, 6.131, 6.023], [6.715, 4.896, 8.312], [2.352, 7.602, 7.593], [0.879, 8.403, 13.182], [8.712, 0.802, 5.372], [6.307, 6.65, 15.999], [2.51, 1.845, 7.683], [8.778, 0.722, 9.967], [6.853, 6.131, 12.44], [1.7, 4.568, 13.047], [8.728, 1.717, 25.555], [1.109, 7.044, 21.426], [6.769, 0.161, 21.5], [8.074, 6.375, 18.079], [10.47, 8.673, 21.998], [8.698, 3.468, 23.6], [0.0, 6.648, 19.859], [8.04, 3.579, 19.37], [1.044, 8.703, 25.628], [2.176, 9.023, 20.79], [2.897, 3.702, 10.588], [0.582, 5.178, 22.036], [4.853, 5.205, 24.085], [8.732, 8.709, 25.564], [8.696, 10.456, 23.608], [0.071, 3.391, 19.869], [5.973, 3.458, 23.788], [3.483, 1.71, 25.567], [8.701, 6.967, 23.599], [2.348, 1.381, 21.053], [0.728, 6.961, 23.799], [1.198, 3.311, 21.521], [5.522, 3.504, 19.986], [5.457, 5.204, 21.97], [3.484, 8.7, 25.555], [7.442, 6.958, 25.181], [10.387, 0.265, 19.917], [10.108, 5.213, 24.086], [4.31, 1.434, 18.444], [3.915, 5.085, 18.183], [7.437, 3.463, 25.181], [3.449, 6.939, 23.607], [6.679, 7.011, 21.685], [0.947, 10.477, 21.536], [10.108, 8.708, 24.098], [3.443, 10.462, 23.61], [3.444, 3.449, 23.601], [3.482, 5.196, 25.561], [10.109, 1.711, 24.093], [1.042, 1.711, 25.623], [1.039, 5.211, 25.619], [7.44, 10.46, 25.189], [4.054, 8.508, 20.355], [2.931, 6.654, 20.603], [0.721, 3.461, 23.802], [2.193, 10.456, 25.198], [6.293, 8.706, 25.612], [0.722, 10.458, 23.815], [7.024, 3.693, 21.315], [4.296, 5.231, 20.084], [6.287, 5.209, 25.61], [7.889, 1.845, 21.371], [8.729, 5.217, 25.552], [9.388, 5.138, 19.01], [4.151, 1.927, 20.37], [5.063, 10.394, 20.348], [7.38, 0.382, 19.414], [2.192, 6.952, 25.192], [5.763, 10.373, 18.193], [6.224, 0.697, 16.498], [4.852, 1.71, 24.091], [7.934, 5.508, 21.102], [6.29, 1.716, 25.614], [5.357, 1.75, 21.995], [7.573, 8.79, 21.328], [4.86, 8.704, 24.088], [9.062, 1.762, 19.382], [5.968, 10.46, 23.804], [5.097, 8.512, 22.063], [2.192, 3.457, 25.19], [5.974, 6.955, 23.79], [2.967, 3.748, 20.598], [2.045, 0.152, 17.766], [3.966, 7.099, 16.773], [6.052, 3.474, 17.355], [5.124, 4.596, 13.392], [1.664, 2.351, 14.844], [9.315, 1.384, 17.54], [3.102, 8.642, 14.72], [1.832, 3.557, 17.904], [5.505, 6.983, 19.994], [1.152, 0.058, 14.627], [5.715, 8.043, 13.81], [4.827, 1.164, 14.654], [10.416, 4.966, 17.357], [8.751, 7.82, 15.933], [6.054, 0.298, 11.136], [0.027, 1.754, 22.087], [4.138, 9.026, 18.362], [8.534, 0.07, 15.456], [10.346, 5.932, 14.92], [6.901, 8.695, 17.6], [9.072, 8.718, 19.212]]}, "structure_after_r2SCAN": {"cell_angstrom": [10.5, 10.5, 31.0], "elements": "Si Si Si O Si O Si O O O O Si Si Si Si O O Si O Si Si O O Si O Si O O Si O O Si O Si O Si Si O Si Si Si O O O O O O O O Si O O O O Si O O O O O O O O O O O O O O O O O O Hf Hf O O O O O O O O O Hf O O O O O O O O Hf O O O Hf O Hf O O Hf O Hf Hf Hf O O O Hf O O Hf Hf O O Hf O O Hf Hf O O O Hf Hf O O Hf Hf O Hf O O O O Hf Hf O O Hf O O Tl Ba Tl Tl Tl O O Tl O O Ba Tl O O Ba O O Ba Ba O Ba", "tags": "101111000111011101011101101001101000010001110000010101001001000001010111211112112111222122212111221211221122222222112222112121111211212112121221111111111111111111111", "positions_angstrom": [[7.915, 7.688, 16.688], [4.583, 10.281, 6.296], [4.523, 6.408, 10.657], [0.727, 0.518, 10.882], [10.125, 8.527, 12.138], [8.299, 3.706, 10.255], [7.96, 3.932, 8.682], [3.571, 0.845, 5.539], [2.392, 4.998, 7.801], [2.087, 2.136, 12.306], [5.71, 7.119, 9.74], [8.334, 6.127, 11.921], [2.43, 1.911, 6.056], [2.224, 0.765, 11.476], [4.479, 3.382, 10.468], [3.172, 0.722, 10.132], [4.439, 0.126, 7.899], [1.819, 3.66, 11.712], [9.932, 1.533, 7.555], [9.405, 3.564, 11.426], [9.704, 0.722, 11.311], [4.335, 6.925, 12.126], [4.771, 2.489, 9.077], [2.02, 9.473, 13.838], [5.075, 4.868, 10.458], [3.667, 1.329, 8.701], [3.111, 6.559, 9.863], [2.744, 3.464, 5.627], [8.448, 7.494, 6.853], [9.148, 7.355, 12.657], [2.768, 10.13, 12.476], [3.612, 7.319, 6.584], [6.446, 10.426, 13.385], [7.721, 10.218, 6.115], [0.664, 5.128, 5.935], [2.115, 6.365, 8.632], [6.062, 6.389, 8.322], [9.265, 2.068, 12.117], [2.249, 4.91, 6.176], [8.604, 1.15, 8.408], [9.87, 1.815, 5.951], [0.398, 3.621, 10.87], [10.4, 8.337, 10.558], [8.702, 6.371, 10.317], [9.361, 3.34, 5.614], [0.924, 1.578, 5.486], [7.606, 2.42, 8.224], [9.434, 7.773, 8.131], [8.337, 8.736, 5.813], [9.892, 7.173, 9.549], [4.711, 6.505, 7.462], [5.047, 2.576, 11.719], [7.852, 10.403, 7.728], [9.31, 9.957, 12.252], [9.651, 4.77, 6.357], [9.295, 4.494, 7.93], [0.635, 6.228, 9.23], [6.132, 10.405, 5.77], [3.072, 6.178, 5.527], [9.144, 4.775, 12.463], [4.128, 8.732, 5.997], [7.008, 7.414, 7.547], [8.808, 6.131, 6.023], [6.715, 4.896, 8.312], [2.352, 7.602, 7.593], [0.907, 8.436, 13.09], [8.712, 0.802, 5.372], [6.496, 7.115, 16.193], [2.51, 1.845, 7.683], [8.796, 0.731, 9.956], [6.862, 6.093, 12.39], [1.875, 4.714, 12.879], [9.682, 2.187, 25.223], [1.937, 7.532, 21.058], [7.657, 0.592, 21.15], [8.731, 6.796, 17.836], [11.329, 9.142, 21.66], [9.652, 3.938, 23.268], [0.809, 7.178, 19.501], [8.86, 4.017, 19.017], [1.997, 9.173, 25.296], [3.048, 9.493, 20.519], [2.876, 3.667, 10.478], [1.42, 5.66, 21.671], [5.806, 5.675, 23.753], [9.685, 9.18, 25.232], [9.649, 10.926, 23.276], [0.903, 3.864, 19.497], [6.926, 3.929, 23.456], [4.436, 2.18, 25.235], [9.655, 7.437, 23.267], [3.168, 1.851, 20.735], [1.682, 7.432, 23.467], [2.009, 3.78, 21.166], [6.362, 3.953, 19.652], [6.345, 5.656, 21.641], [4.438, 9.17, 25.223], [8.396, 7.428, 24.849], [11.202, 0.749, 19.568], [11.062, 5.684, 23.754], [4.988, 1.868, 18.2], [4.682, 5.389, 17.922], [8.39, 3.933, 24.849], [4.403, 7.409, 23.275], [7.591, 7.47, 21.339], [1.759, 10.95, 21.195], [11.062, 9.178, 23.766], [4.396, 10.932, 23.278], [4.397, 3.92, 23.269], [4.436, 5.666, 25.229], [11.062, 2.181, 23.761], [1.995, 2.181, 25.291], [1.992, 5.681, 25.287], [8.393, 10.93, 24.857], [4.928, 8.968, 20.083], [3.738, 7.137, 20.125], [1.674, 3.931, 23.47], [3.147, 10.927, 24.866], [7.246, 9.176, 25.28], [1.675, 10.928, 23.483], [7.87, 4.103, 20.998], [5.145, 5.673, 19.81], [7.241, 5.68, 25.278], [8.776, 2.278, 21.022], [9.682, 5.688, 25.22], [10.154, 5.627, 18.743], [4.978, 2.401, 20.109], [5.91, 10.867, 20.048], [8.197, 0.872, 19.045], [3.145, 7.423, 24.86], [6.516, 10.844, 17.913], [6.791, 1.182, 16.205], [5.805, 2.18, 23.759], [8.81, 5.928, 20.76], [7.243, 2.186, 25.282], [6.284, 2.239, 21.662], [8.472, 9.235, 20.895], [5.814, 9.174, 23.756], [9.853, 2.212, 18.981], [6.921, 10.93, 23.472], [6.057, 9.013, 21.734], [3.146, 3.927, 24.858], [6.928, 7.425, 23.458], [3.82, 4.221, 20.355], [2.942, 0.604, 17.602], [3.952, 7.48, 16.872], [6.763, 4.185, 16.989], [4.772, 4.679, 13.419], [1.017, 2.386, 15.164], [10.137, 1.793, 17.124], [3.04, 8.596, 14.692], [2.67, 3.958, 17.525], [6.337, 7.427, 19.704], [1.106, 0.056, 14.586], [5.898, 8.001, 13.807], [4.982, 1.245, 14.645], [11.226, 5.503, 17.108], [8.967, 7.951, 15.49], [6.018, 0.337, 11.124], [0.876, 2.226, 21.75], [4.932, 9.467, 18.09], [8.766, 0.082, 15.082], [10.83, 6.191, 14.676], [7.691, 9.217, 17.328], [9.916, 9.229, 18.726]]}, "run_times": ["melt and quench of 2 cells with the learned potential PET-MAD, 64 runs (165 atoms): 3,746 to 5,618 s each on 4 vCPUs (AMD EPYC).", "r²SCAN relaxation, 124 runs (165 atoms): 135 to 843 s each on 16 vCPUs (AMD EPYC, Intel Xeon).", "HSE06 single point, 4 runs (165 atoms): 507 to 550 s each on 16 vCPUs (AMD EPYC)."]}